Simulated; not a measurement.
{"formula": "MnScN2", "space_group": "C2/m", "property": "effective masses", "method": {"name": "r²SCAN without spin–orbit coupling or phonons, as the bare bands' conductivity masses, averaged over each edge's carriers at 300 K", "program": "The DFT code and BoltzTraP2 26.3.1", "known_error": "We have no test on magnets or on bands as narrow as its holes', whose masses depend strongly on the functional, and whose real carriers often hop as small polarons."}, "notes": ["A carrier's mass is the harmonic mean over directions.", "The distance to the next band is the least at one k-point, among the states within 0.1 eV of the edge.", "The moments are held in their order, which a real crystal may have lost at 300 K. Another order, even of nearly the same energy, can halve or double a heavy mass.", "The remaining notes are on the crystal's structure and ground state.", "r²SCAN can choose the wrong magnetic order, or give one to a crystal that really has none."], "caution": "Some of these results are doubtful; see the notes after them.", "structure": {"cell": {"a": 5.249, "b": 3.198, "c": 5.133, "beta": 105.99}, "sites": [["Mn", "2a", 0, 0, 0], ["Sc", "2d", 0, 0.5, 0.5], ["N", "4i", 0.2381, 0, 0.7593]], "relaxed_in": "r²SCAN", "starting_structure": "a calculated one from the Alexandria database"}, "values": {"electron_mass_mₑ": 0.78, "electron_masses_by_direction_mₑ": {"along b": 0.53, "at 6° from [101]": 0.56, "at 5° from [10−1]": 5.1}, "electron_density_of_states_mass_mₑ": 1.8, "effective_density_of_conduction_states_at_300_K_per_cm3": 6.1e+19, "distance_to_the_next_conduction_band_of_its_spin_eV": 0.75, "hole_mass_mₑ": 3.2, "hole_masses_by_direction_mₑ": {"at 3° from a": 2.0, "along b": 2.5, "at 3° from the normal to the ab plane": 28}, "hole_density_of_states_mass_mₑ": 7.6, "effective_density_of_valence_states_at_300_K_per_cm3": 5.3e+20, "distance_to_the_next_valence_band_of_its_spin_eV": 1.11}, "ground_state": {"method": "r²SCAN", "program": "dft", "energy_above_hull_meV_per_atom": 82, "magnetic_order": "antiferromagnetic", "kind_of_order_is_decided_in_this_method": false}, "notes_on_the_results": {"notes": ["The gap of these bands, 0.31 eV, is well under HSE06's, 1.57, but HSE06 can overstate the gaps of such compounds, so either may be the nearer.", "The real crystal may be a metal, without these band edges.", "The magnetic cell is twice as large as the crystal's primitive cell. That folds the bands, so the next band can be the same one, brought from another wavevector.", "The remaining notes are on the crystal's structure and ground state.", "The crystal's relaxation began in space group R-3m with 4 atoms in the primitive cell, and didn't keep that symmetry.", "The magnetic order is undecided, since the states that were compared may fill their orbitals differently.", "Against the structure on which the magnetic orders were first compared, the lowest one's relaxation strains the crystal by up to 5.2% and shifts atoms by up to 0.08 Å.", "Without a U, the gap in r²SCAN of a compound with moments on an open d shell can be several times too narrow."]}, "run_times": {"this_property": ["r²SCAN single point with band energies, 5 runs (8 atoms, 432 k-points, spin-polarised): from 10 s (bands at 254 k-points) to 14 s (bands at 320 k-points) on 16 vCPUs (AMD EPYC), summing to 62 s.", "r²SCAN single point with band energies (8 atoms, 432 k-points, bands at 1 k-point, spin-polarised): 16 s on 4 vCPUs (AMD EPYC).", "BoltzTraP2, band interpolation and Boltzmann transport (8 atoms, 4 bands, 687 irreducible k-points): 11 s on 4 vCPUs (AMD EPYC).", "Together these used 18 vCPU-minutes."]}}